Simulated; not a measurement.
{"formula": "Ba2SeS", "space_group": "R-3m", "property": "infrared spectrum", "method": {"name": "r²SCAN+rVV10, from the harmonic vibrations at Γ and the Born charges, with the response to a field in r²SCAN", "program": "dft", "known_error": "In our tests of r²SCAN on 200 measured infrared and Raman lines of 41 crystals, half of the frequencies were within 1.6% and nine in ten within 7%, soft ones worst, but no intensity was compared with a measurement."}, "notes": ["By symmetry, the optical modes are A1g + Eg, seen in Raman spectra alone; and 2A2u + 2Eu, seen in infrared spectra alone.", "Only a few kinds of bond are examined in naming a mode's motion, so it may also stretch others.", "The lines are at their harmonic, transverse frequencies. Stability away from Γ wasn't calculated. Intensities are areas, averaged over directions and for a mole of the formula as it's written. A relative one has the largest as 100, and is null where symmetry forbids the line. Brackets give the direction of the field that is absorbed. Only the main shares of the kinetic energy are given.", "The remaining notes are on the crystal's structure and ground state.", "The gap in r²SCAN+rVV10 is typically 20 to 30% too narrow, by our tests."], "values": {"infrared_active_lines": 4, "strongest_line_cm-1": 158, "its_intensity_km_per_mol": 466, "total_intensity_km_per_mol": 1133, "highest_polar_longitudinal_frequency_cm-1": 238, "lines": [{"frequency_cm-1": 76, "symmetry": "Eg", "relative_intensity": null, "raman_active": true, "kinetic_energy": "Ba 100%"}, {"frequency_cm-1": 112, "symmetry": "Eu (⊥ c)", "relative_intensity": 62, "raman_active": false, "kinetic_energy": "Se 78%, Ba 22%", "motion": "stretches Ba–Se"}, {"frequency_cm-1": 121, "symmetry": "A2u (∥ c)", "relative_intensity": 55, "raman_active": false, "kinetic_energy": "Se 65%, Ba 28%", "motion": "stretches Ba–Se"}, {"frequency_cm-1": 132, "symmetry": "A1g", "relative_intensity": null, "raman_active": true, "kinetic_energy": "Ba 100%"}, {"frequency_cm-1": 158, "symmetry": "Eu (⊥ c)", "relative_intensity": 100, "raman_active": false, "kinetic_energy": "S 92%", "motion": "stretches Ba–S"}, {"frequency_cm-1": 194, "symmetry": "A2u (∥ c)", "relative_intensity": 27, "raman_active": false, "kinetic_energy": "S 85%", "motion": "stretches Ba–S"}]}, "structure": {"cell": {"a": 4.595, "c": 22.526}, "sites": [["Ba", "6c", 0, 0, 0.2473], ["Se", "3a", 0, 0, 0], ["S", "3b", 0, 0, 0.5]], "relaxed_in": "r²SCAN+rVV10", "starting_structure": "a calculated one from the Alexandria database"}, "ground_state": {"method": "r²SCAN+rVV10", "program": "dft", "energy_above_hull_meV_per_atom": 4, "magnetic_order": "none"}, "notes_on_the_results": {"notes": ["The Born charges, as means over directions and each element's atoms, are 2.55 for Ba, −2.48 for Se and −2.62 for S."]}, "run_times": {"this_property": ["r²SCAN+rVV10 finite-difference Γ-point phonons with their ground state (4 atoms, 108 k-points): 9 s on 16 vCPUs (AMD EPYC).", "r²SCAN DFPT permittivity and Born charges with their ground state (4 atoms, 108 k-points, further k-points of its own for the field's response): 26 s on 4 vCPUs (AMD EPYC).", "Together these used 4.1 vCPU-minutes."]}}